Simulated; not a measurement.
{"formula": "Rb3VTe2Se2", "space_group": "Fmm2", "property": "band gap", "method": {"name": "HSE06, without phonons or spin–orbit coupling, but for the values that name the coupling", "program": "dft", "known_error": "We have no test on such crystals, and in our tests on other compounds of early transition metals HSE06 was usually wider than the measured gap, mostly an edge of absorption, by 0.4 to 1.0 eV."}, "notes": ["The change that spin–orbit coupling makes to the gap is from HSE06 made self-consistent with it.", "Coordinates of k are in the reciprocal axes of the conventional cell."], "structure": {"cell": {"a": 10.844, "b": 12.788, "c": 8.684}, "sites": [["Rb", "4a", 0, 0, 0], ["Rb", "8b", 0.25, 0.25, 0.0983], ["V", "4a", 0, 0, 0.5173], ["Te", "8c", 0, 0.164, 0.3527], ["Se", "8d", 0.1697, 0, 0.6672]], "relaxed_in": "r²SCAN+rVV10", "starting_structure": "a calculated one from the Open Quantum Materials Database"}, "values": {"band_gap_eV": 1.7, "gap_type": "direct", "valence_top_at": "zone-boundary point k = (0, 0, 1)", "conduction_bottom_at": "zone-boundary point k = (0, 0, 1)", "least_direct_gap_eV": 1.7, "band_gap_with_spin_orbit_eV": 1.6, "least_direct_gap_with_spin_orbit_eV": 1.6}, "ground_state": {"method": "r²SCAN+rVV10", "program": "dft", "energy_above_hull_meV_per_atom": 58, "band_gap_eV": 1.1, "band_gap_with_spin_orbit_eV": 1.02, "magnetic_order": "none"}, "run_times": {"this_property": ["HSE06 single point, 2 runs (8 atoms): 5 s (16 k-points) and 33 s (4×4×4 k-mesh) on 16 vCPUs.", "HSE06+SOC single point (8 atoms, 16 k-points): 67 s on 16 vCPUs (Intel Xeon).", "Together these used 28 vCPU-minutes."]}}